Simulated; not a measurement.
{"material": "amorphous Si₆₆H₃₄ at 2.067 g/cm³", "nominal_atomic_percent": {"H": 34.0, "Si": 66.0}, "how_its_cells_were_made": "Learned potentials (NEPs) cooled 6 melts of about 130 atoms (starting temperature 1900 to 2200 K) at 4.2 to 71 K/ps, at the stated density. Of several coolings of each, the amorphous one of lowest energy was annealed by the learned potential PET-MAD. The amorphous ones were 6 from NEP89. VASP, in r²SCAN+rVV10 without spin, then relaxed each glass's atoms at 0 K. Springs hindered gas molecules from forming while it was hot. The density is an input. So fast a quench leaves far more dangling bonds than a real film has, and the composition may really crystallise or unmix.", "cell": "Number 2 of 6. One cell's values scatter about the glass's.", "atoms_in_the_cell": {"H": 44, "Si": 85}, "structure": {"method": "A learned potential's quench, last relaxed in r²SCAN+rVV10 by our DFT code.", "cubic_cell_side_angstrom": 12.501, "positions_angstrom": {"H": [[10.77, 10.37, 5.91], [0.13, 4.48, 1.72], [9.32, 12.22, 6.02], [9.11, 7.0, 8.78], [11.38, 7.84, 8.71], [10.0, 1.71, 0.83], [8.07, 1.33, 5.69], [7.77, 7.16, 6.53], [10.39, 5.77, 10.53], [5.72, 8.96, 4.54], [2.6, 8.07, 9.18], [12.08, 4.15, 9.73], [11.54, 10.49, 12.45], [6.75, 12.24, 2.8], [10.59, 12.09, 4.32], [0.91, 6.48, 11.11], [5.72, 1.69, 1.75], [8.32, 4.61, 1.42], [10.27, 3.36, 10.36], [9.83, 2.6, 3.72], [10.75, 5.33, 8.15], [0.41, 6.23, 8.95], [2.42, 3.93, 1.7], [11.81, 10.62, 9.91], [5.48, 0.77, 3.95], [1.5, 4.53, 11.35], [6.96, 6.79, 3.82], [10.38, 2.73, 6.84], [12.07, 4.87, 12.03], [8.49, 6.26, 0.55], [9.23, 5.65, 2.11], [7.12, 11.14, 4.74], [9.77, 4.73, 0.13], [9.76, 11.34, 1.83], [2.95, 7.32, 11.31], [8.65, 3.11, 6.07], [9.3, 10.48, 4.1], [10.32, 12.3, 10.86], [11.84, 2.17, 0.8], [10.81, 4.88, 5.8], [12.36, 6.53, 6.8], [11.59, 1.93, 10.06], [9.74, 0.62, 8.74], [4.88, 10.45, 2.95]], "Si": [[5.91, 3.93, 9.26], [0.21, 1.07, 9.59], [1.44, 9.02, 9.34], [12.15, 5.03, 8.53], [8.66, 1.93, 0.24], [0.9, 11.51, 6.06], [7.87, 4.26, 5.55], [3.26, 9.02, 5.85], [7.55, 12.41, 12.47], [2.84, 2.32, 4.3], [2.55, 11.5, 2.97], [11.67, 2.24, 6.25], [10.12, 8.21, 8.03], [5.72, 10.78, 9.31], [11.04, 8.15, 2.41], [4.33, 7.09, 10.81], [4.78, 7.18, 6.02], [4.16, 2.75, 11.74], [2.57, 3.93, 10.51], [7.63, 6.75, 9.51], [9.55, 9.39, 11.8], [7.26, 0.93, 6.87], [3.95, 11.82, 1.17], [8.39, 1.21, 8.95], [2.54, 10.86, 10.25], [9.68, 5.68, 5.24], [5.51, 9.12, 3.07], [6.06, 4.3, 7.02], [2.86, 1.15, 0.29], [11.31, 2.63, 3.93], [1.87, 2.52, 8.8], [10.06, 7.86, 5.77], [7.63, 8.96, 2.21], [1.3, 12.46, 11.37], [0.42, 10.84, 0.41], [2.12, 2.5, 2.07], [5.29, 6.38, 0.36], [8.86, 2.94, 10.55], [1.14, 6.05, 4.19], [11.06, 7.82, 0.06], [5.41, 9.16, 10.89], [0.8, 3.68, 7.05], [7.58, 8.42, 11.13], [12.1, 4.69, 3.1], [5.85, 4.2, 0.02], [5.32, 1.81, 10.01], [1.79, 8.86, 0.48], [12.06, 0.25, 7.45], [12.45, 1.77, 2.1], [0.56, 7.91, 11.27], [11.89, 11.36, 4.27], [10.25, 11.42, 6.85], [6.01, 0.23, 1.61], [10.4, 10.9, 10.34], [12.47, 7.6, 5.73], [5.11, 2.13, 4.42], [9.22, 10.26, 8.49], [3.99, 5.3, 9.31], [6.51, 3.84, 3.71], [9.32, 9.03, 3.79], [0.4, 12.04, 2.34], [10.78, 5.59, 11.96], [1.18, 9.28, 6.97], [3.94, 5.29, 6.93], [2.13, 7.46, 2.45], [6.86, 0.05, 10.27], [12.43, 9.17, 3.93], [5.32, 2.13, 6.69], [7.09, 9.8, 7.75], [5.63, 6.09, 3.99], [3.78, 11.6, 8.41], [2.24, 9.34, 3.77], [4.22, 11.12, 6.18], [2.75, 0.04, 5.03], [2.33, 4.39, 5.44], [6.55, 11.32, 6.1], [3.71, 10.03, 12.2], [6.65, 7.53, 7.45], [10.3, 6.04, 3.04], [7.4, 3.46, 1.54], [3.84, 1.38, 8.3], [8.7, 10.67, 1.0], [7.41, 4.73, 10.73], [7.42, 7.27, 0.6], [4.41, 7.18, 2.32]]}}, "density": {"method": "It's an input.", "g_per_cm3": 2.07}, "pressure": {"method": "The static pressure at that density, in r²SCAN+rVV10 by our DFT code.", "known_error": "It was within 1.5 GPa of VASP's in 19 films. It depends on the quench, and isn't a prediction of a deposited film's stress.", "gpa": 3.9}, "thermal_conductivity": {"method": "Calculated by the harmonic theory of Allen and Feldman, in r²SCAN+rVV10 without spin, by our plane-wave PAW DFT code. That relaxed the cell's atoms again at its volume, to 0.003 eV/Å, and found its force constants by perturbation theory, at 500 eV and the k-point (¼, ¼, ¼). They were interpolated to 4×4×4 wavevectors, with the long-ranged forces of the Born charges. A mode's diffusivity sums its couplings to the others by the heat flux, and we gave that sum's delta function a Gaussian's standard deviation of 1.2 meV, which is four spacings of the lower half of the modes. The modes have Bose–Einstein statistics, and the structure is frozen at every temperature. Anharmonicity, the long free paths of sound waves, any electrons' heat and a film's interfaces are left out.", "known_error": "It failed its check, and can read far too low. For 17 films of silicon nitride, silicon and carbon at room temperature, it gave a median 0.7 of the measured value, and 0.4 to 1.0 for eight in ten. It told them apart no better than one constant does. Hydrogenated silicon came out at a third of the measured value, and a bulk diamond-like carbon at under a tenth. Three carbon films read 0.8 to 1.5 at room temperature, and 0.4 to 0.9 at 100 K.", "cautions": ["Some of these results are doubtful; see the notes after them."], "at_300_k_w_per_m_k": 0.536, "along_x_y_and_z_at_300_k_w_per_m_k": [0.418, 0.58, 0.611], "by_temperature_w_per_m_k": {"100 K": 0.329, "150 K": 0.42, "200 K": 0.477, "250 K": 0.512, "300 K": 0.536, "400 K": 0.564, "500 K": 0.578, "600 K": 0.587}, "notes_on_the_results": {"cautions": ["In this cell, halving or doubling the Gaussian changes the value at 100 K by 10%."]}}, "dielectric_response": {"method": "Perturbation theory in r²SCAN+rVV10 by our DFT code, on a shifted 2×2×2 mesh, with the ions' part from the harmonic modes at Γ. One soft mode can dominate that part in a cell.", "known_error": "These weren't checked against measurements, and defect levels in a quenched cell's gap can inflate them. In 16 cells the electronic constant was a median 7% above that of a method in VASP, and the static one 11%.", "electronic_dielectric_constant": 11.7, "static_dielectric_constant": 13.8, "mean_born_charges_e": {"H": -0.57, "Si": 0.3}}, "run_times": ["r²SCAN+rVV10 relaxation, perturbation theory with a field and Allen–Feldman sums in our DFT code (129 atoms): 1,712 s on 16 vCPUs (AMD EPYC)."]}